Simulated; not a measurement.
{"formula": "Ba2SrCa9", "space_group": "P4/mmm", "property": "Bader charges", "method": {"name": "r²SCAN, with Bader's analysis of the density", "program": "our DFT code", "known_error": "In our tests on over 100 crystals, our DFT code's and VASP's mean charges of an element differed by 0.01 e in the median, and by about 0.3 e at most, in perchlorates, where our DFT code's match a calculation with all the electrons."}, "notes": ["Sites are numbered by element in the order of the structure's list, and are given only where an element's atoms differ by 0.05 e or more.", "A Bader charge is not an oxidation state: in a salt it's usually smaller, and in an alloy it also counts how the atoms share the space.", "Our own script averages the atoms' charges, and gives any maximum of the density on a bond between two like atoms of a non-metal or metalloid to those atoms.", "Electrons between the atoms, as in an electride, count as an atom's unless the density has a maximum there."], "structure": {"cell": {"a": 5.771, "c": 17.21}, "sites": [["Ba", "2g", 0, 0, 0.3303], ["Sr", "1a", 0, 0, 0], ["Ca", "1c", 0.5, 0.5, 0], ["Ca", "2e", 0, 0.5, 0.5], ["Ca", "2h", 0.5, 0.5, 0.3307], ["Ca", "4i", 0, 0.5, 0.1617]], "relaxed_in": "r²SCAN", "starting_structure": "a calculated one from the Alexandria database"}, "values": {"mean_charges_e": {"Ba": 0.62, "Sr": 0.88, "Ca": -0.24}, "charges_of_unlike_sites_e": {"Ca1": -0.37, "Ca2": -0.19, "Ca3": -0.16, "Ca4": -0.26}, "mean_basin_volumes_Å3": {"Ba": 42.9, "Sr": 32.1, "Ca": 50.6}}, "ground_state": {"method": "r²SCAN", "program": "our DFT code", "energy_above_hull_meV_per_atom": 35, "magnetic_order": "none"}, "run_times": {"this_property": ["Our DFT code, r²SCAN single point with Bader charges (12 atoms, 144 k-points): 39 s on 4 vCPUs (AMD EPYC)."]}}